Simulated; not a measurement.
{"what": "The least recoil energy that knocks HfF off a surface, as in sputtering and in the ion step of plasma atomic layer etching", "surface": "fluorinated monoclinic HfO₂(-111), with 18.3 F per nm²", "kick": "It's given to the group HfF, led by its Hf, with ligands that it shared with its neighbours, along the outward normal. All its atoms get the same velocity, whereas a real collision usually hits one. Of a recoil of the Hf alone, only 90% would be the motion of the group as a whole, so its threshold could be quite different.", "series": "Other records change the material, its ending, the modifier, its coverage, the kicked atoms or the angle.", "method": "Born–Oppenheimer molecular dynamics in plane-wave PAW DFT, with r²SCAN in VASP, a cutoff of 400 eV and no dipole correction. It has Γ alone, Gaussian smearing of 0.08 eV, whose free energy it follows, and the PAW files F, Hf_pv and O.", "search": "The kicked atoms are given one common velocity, and the rest start still, at 0 K. Velocity Verlet moves them on VASP's forces, with no thermostat and a time step that keeps each move under about 0.1 Å. As bonds stretch, the electrons are solved again from spin-polarised starts, and a lower state is taken. A trial near the threshold then goes back to about where that state became the lower. The energy that it still gains is added to the outward motion of the kicked atoms and their ligands. A trial ends once the leading atom has turned back, or has come clear, with whatever it carries, by 2.5 Å more than the covalent radii's sum and at least 4 Å, or by 0.8 Å less once it's over the whole slab and pulled by under 0.2 eV/Å. One that does neither in 1.6 ps or 700 steps, or that nears the slab's next image, counts as not leaving. One that is clear counts as leaving if it has energy to spare. That is its kinetic energy along the normal, less the binding that remains and the numerical drift of the total energy, of which a hot molecule, or one with atoms that weren't kicked, is charged only its rise's share. The binding comes from the slab and the fragment calculated apart, each neutral and as it stands. Kicks are tried until one that takes it off and one that doesn't lie within 6%. That assumes that a stronger kick never does less, which can fail where the atom runs into others or can take them with it. Where that seemed likely, a weaker kick was tried too.", "limits": "This is one site and one direction, and counts only the first flight. What leaves is taken to be neutral, and the electrons stay in their lowest state that was found. Their total spin is free to change, which a real flight may be too quick for, and would then cost more. There are no vibrations, which would spread the threshold, and no spin–orbit coupling, which would lower it for a heavy open-shell atom. It isn't the ion energy at which sputtering begins, since an ion passes on only part of its energy, and that has to be turned outwards.", "check_against_measurements": "Three thresholds in r²SCAN were checked against electron-beam damage. A threshold's largest part is the energy to free an atom, which was checked by 24 elements' cohesive energies, without zero-point or spin–orbit terms. In r²SCAN those are a mean of 0.36 eV (6%) off, and the differences between elements 0.51 eV (25%), of which 94% have the right sign. The three thresholds meet the marks that were set beforehand, and those differences miss theirs, of 20%. Neither check has a surface of this sort, so it's unchecked.", "slab": "Hf₃₆F₄₈O₄₈, over 131 Å². The slab was cut from the bulk crystal, with 3 trilayers, of which the lowest is held. Some of the top layer's O were each exchanged for two F, at places that were sought with the learned potential PET-MAD and ranked in r²SCAN+rVV10. That layer is an oxyfluoride, with about a quarter of the F below the surface. Its back has the same ending, which is held too. A search found a rearranged form of the unmodified surface that r²SCAN+rVV10 puts 1.99 eV a cell lower, which wasn't used. Its lattice is r²SCAN+rVV10's, from our DFT code. Its free atoms were relaxed in r²SCAN in VASP, to a largest force of 0.04 eV/Å.", "threshold_in_r²SCAN": {"eV": 21.7, "between_eV": [21.2, 22.28], "found": "as the middle of those two kicks, to within 2.5%", "the_Hf_leaves_just_above_it_as": "HfF₂O"}, "the_kicked_atoms": {"about": "In r²SCAN, before the kick. Bonds are judged by distance, up to 1.25 times the covalent radii's sum, but none is counted between a compound's cations, and only one for an H on a non-metal. Bader's charges scatter by about 0.1 e between like atoms.", "kicked_mass_Da": 197.5, "depth_of_the_Hf_under_the_highest_atom_Å": 2.23, "bonds_to_the_rest_Å": {"Hf–O": [1.96, 1.98, 2.23], "Hf–F": [2.04, 2.13, 2.34], "F–Hf": [2.37]}, "bonds_within_the_group_Å": {"Hf–F": [1.99]}, "Bader_charges_e": {"the_kicked_Hf": 2.68, "the_whole_group": 1.98, "mean_of_the_atoms_that_hold_it": {"F": -0.76, "Hf": 2.74, "O": -1.27}}, "the_slab's_gap_on_these_k_points_eV": 5.45}, "frozen_removal_energy": {"about": "The energy to take the kicked atoms far away with every atom frozen, theirs and the slab's, as single points on the r²SCAN structure. The slab and the free atoms are each neutral, and each the lowest that a few starting spins led to. The other methods start from r²SCAN's electronic states, and only rVV10 has long-range dispersion. Nothing relaxes, so it's more than a desorption energy.", "eV": {"r²SCAN": 19.29, "r²SCAN+rVV10": 19.74, "PBEsol": 19.13, "RPBE": 16.54, "HSE06": 19.04}, "the_methods": "agree that it costs energy", "spread_eV": 3.2, "spread_%_of_r²SCAN's": 16.6, "moments_in_r²SCAN_μB": {"free HfF": 1, "the slab that is left": 3.0}}, "trials_in_r²SCAN": [{"kick_eV": 18.18, "outcome": "the Hf turned back", "after_fs": 646, "steps_calculated": 247, "highest_rise_of_the_group's_centre_Å": 5.91, "drift_of_the_total_energy_%_of_the_kick": 8.1}, {"kick_eV": 20.18, "outcome": "the Hf turned back", "after_fs": 739, "steps_calculated": 278, "highest_rise_of_the_group's_centre_Å": 6.3, "drift_of_the_total_energy_%_of_the_kick": 8.3}, {"kick_eV": 21.2, "outcome": "the Hf turned back", "after_fs": 479, "steps_calculated": 185, "highest_rise_of_the_group's_centre_Å": 6.25, "drift_of_the_total_energy_%_of_the_kick": 5.1}, {"kick_eV": 22.28, "outcome": "HfF₂O leaves", "after_fs": 276, "steps_calculated": 110, "highest_rise_of_the_group's_centre_Å": 6.78, "kinetic_energy_along_the_normal_eV": 3.97, "binding_that_remains_eV": 0.06, "spare_eV": 3.46, "drift_of_the_total_energy_%_of_the_kick": 2.9}, {"kick_eV": 27.3, "outcome": "HfF₂O leaves", "after_fs": 158, "steps_calculated": 84, "highest_rise_of_the_group's_centre_Å": 5.64, "kinetic_energy_along_the_normal_eV": 10.15, "binding_that_remains_eV": 0.14, "spare_eV": 9.68, "drift_of_the_total_energy_%_of_the_kick": 1.6}], "the_slowest_flight_that_left": {"about": "In r²SCAN, after the kick of 22.28 eV. The rise, the kinetic energy and the pull are along the normal, for the centre of mass of the kicked atoms with any ligands that hung on them, less any that have broken away. Their moment is that within the PAW spheres, which hold only part of it.", "columns": ["fs", "rise_Å", "kinetic_energy_eV", "the_cell's_potential_energy_eV", "pull_back_eV_per_Å", "moment_μB"], "rows": [[12.83, 0.59, 19.88, 2.16, 5.56, 0.0], [23.14, 1.03, 17.54, 3.65, 4.93, 0.0], [36.39, 1.55, 15.12, 4.34, 4.28, 0.0], [50.23, 2.07, 12.84, 5.9, 4.89, 0.0], [65.19, 2.57, 9.94, 8.19, 6.7, 0.0], [82.41, 3.05, 6.58, 9.83, 6.36, 0.0], [103.39, 3.53, 4.76, 11.05, 1.52, 0.0], [127.19, 4.03, 4.27, 12.67, 0.16, 0.0], [151.1, 4.51, 3.86, 12.87, 2.19, 0.0], [179.19, 5.04, 3.77, 13.31, -0.06, 0.0], [206.18, 5.53, 3.11, 13.17, -0.64, 0.0], [233.1, 6.01, 3.14, 12.54, 0.59, 0.0], [262.76, 6.54, 3.19, 12.53, 2.07, 0.0]], "hardest_pull_eV_per_Å": 7.09, "at_a_rise_of_Å": 2.79, "as_HfF₂O_comes_clear": {"angle_from_the_normal_deg": 18, "kinetic_energy_of_its_sideways_motion_eV": 0.4, "kinetic_energy_of_its_rotation_and_vibration_eV": 1.23, "kinetic_energy_of_the_slab_eV": 5.12, "largest_move_of_an_atom_of_the_slab_Å": 2.39}}, "tests_of_the_method": {"The frozen removal energy in r²SCAN on a shifted 2×2 mesh": {"eV": 19.29, "difference_eV": 0.01, "difference_%": 0.0}, "The frozen removal energy in r²SCAN with harder or semicore PAW files at 600 eV": {"eV": 19.13, "difference_eV": -0.16, "difference_%": -0.8}}, "structure": {"about": "In Å, with atoms counted from 0.", "cell": [[11.87, 0.0, 0.0], [-4.945, 11.033, 0.0], [0.0, 0.0, 24.8]], "symbols": ["F", "F", "F", "F", "F", "F", "F", "F", "F", "F", "F", "F", "F", "F", "F", "F", "F", "F", "Hf", "Hf", "Hf", "O", "O", "O", "Hf", "Hf", "Hf", "Hf", "Hf", "Hf", "F", "F", "F", "Hf", "Hf", "Hf", "F", "F", "F", "O", "O", "O", "O", "O", "O", "O", "O", "O", "O", "O", "O", "O", "O", "O", "O", "O", "O", "Hf", "Hf", "Hf", "O", "O", "O", "Hf", "Hf", "Hf", "Hf", "Hf", "Hf", "O", "O", "O", "Hf", "Hf", "Hf", "O", "O", "O", "O", "O", "O", "O", "O", "O", "O", "O", "O", "O", "O", "O", "O", "O", "O", "F", "F", "F", "Hf", "Hf", "Hf", "F", "F", "F", "Hf", "Hf", "Hf", "Hf", "Hf", "Hf", "O", "O", "O", "Hf", "Hf", "Hf", "F", "F", "F", "F", "F", "F", "F", "F", "F", "F", "F", "F", "F", "F", "F", "F", "F", "F"], "positions": [[-1.868, 9.308, 2.0], [3.736, 5.632, 2.0], [9.338, 1.95, 2.002], [0.893, 5.012, 2.549], [6.496, 1.331, 2.55], [7.156, 8.689, 2.55], [2.478, 2.904, 2.79], [3.136, 10.257, 2.793], [8.741, 6.584, 2.793], [-0.059, 2.375, 2.91], [6.208, 6.051, 2.912], [0.603, 9.726, 2.913], [7.902, 3.656, 3.112], [2.297, 7.333, 3.113], [-3.308, 11.009, 3.113], [10.588, 0.273, 3.436], [4.982, 3.952, 3.436], [-0.624, 7.63, 3.437], [-1.566, 9.832, 3.786], [9.644, 2.478, 3.787], [4.039, 6.155, 3.787], [4.238, 0.622, 3.831], [-1.368, 4.301, 3.831], [4.898, 7.978, 3.832], [0.721, 3.875, 4.045], [6.986, 7.552, 4.046], [6.326, 0.195, 4.047], [3.796, 2.488, 4.232], [4.457, 9.844, 4.234], [-1.809, 6.166, 4.234], [2.743, 4.551, 4.499], [8.348, 0.873, 4.5], [-2.862, 8.229, 4.502], [1.144, 7.705, 4.713], [6.749, 4.027, 4.713], [0.484, 0.349, 4.714], [1.806, 2.053, 4.871], [8.072, 5.729, 4.874], [2.467, 9.407, 4.875], [5.873, 2.157, 4.941], [0.267, 5.835, 4.941], [6.533, 9.512, 4.942], [-0.677, 2.062, 5.205], [5.588, 5.74, 5.205], [-0.017, 9.419, 5.206], [8.494, 3.226, 5.455], [2.889, 6.904, 5.455], [-2.716, 10.583, 5.456], [4.469, 10.261, 6.17], [3.808, 2.905, 6.169], [-1.797, 6.584, 6.17], [6.596, 0.2, 6.484], [0.991, 3.877, 6.484], [7.257, 7.554, 6.485], [0.873, 7.608, 6.806], [0.213, 0.253, 6.807], [6.478, 3.93, 6.806], [5.502, 1.972, 7.085], [6.162, 9.327, 7.086], [-0.103, 5.65, 7.085], [4.214, 0.418, 7.277], [4.874, 7.773, 7.277], [-1.392, 4.096, 7.277], [0.363, 9.666, 7.291], [5.968, 5.988, 7.291], [-0.297, 2.311, 7.291], [-2.677, 10.824, 7.507], [2.928, 7.146, 7.507], [8.533, 3.468, 7.507], [-1.582, 9.04, 7.524], [9.629, 1.684, 7.524], [4.023, 5.362, 7.523], [8.345, 0.133, 7.71], [2.74, 3.81, 7.71], [-2.865, 7.488, 7.71], [2.419, 9.207, 7.982], [1.759, 1.852, 7.982], [8.024, 5.529, 7.982], [7.246, 1.907, 8.312], [-3.964, 9.262, 8.313], [1.641, 5.584, 8.313], [4.438, 2.87, 8.631], [5.097, 10.225, 8.632], [-1.168, 6.548, 8.632], [0.395, 9.901, 9.341], [-0.265, 2.545, 9.34], [6.0, 6.222, 9.34], [2.647, 0.048, 9.597], [8.912, 3.725, 9.597], [3.307, 7.403, 9.597], [3.025, 10.978, 9.847], [2.365, 3.623, 9.846], [-3.241, 7.301, 9.846], [0.177, 0.048, 9.953], [6.442, 3.725, 9.953], [0.837, 7.403, 9.952], [2.148, 9.115, 10.067], [7.753, 5.437, 10.066], [1.488, 1.76, 10.067], [5.505, 1.213, 10.33], [6.165, 8.568, 10.329], [-0.101, 4.891, 10.329], [4.446, 3.282, 10.566], [5.106, 10.638, 10.567], [-1.159, 6.96, 10.567], [-3.688, 9.247, 10.772], [7.522, 1.892, 10.773], [1.917, 5.57, 10.771], [9.608, 1.47, 10.954], [4.003, 5.148, 10.953], [-1.603, 8.826, 10.953], [-1.416, 3.291, 11.014], [4.85, 6.969, 11.014], [-0.756, 10.647, 11.014], [3.248, 1.825, 11.345], [-2.357, 5.503, 11.345], [3.908, 9.18, 11.345], [1.006, 9.496, 11.666], [0.347, 2.141, 11.666], [6.611, 5.818, 11.666], [-2.889, 10.723, 11.902], [8.322, 3.368, 11.902], [2.716, 7.045, 11.901], [5.754, 2.876, 12.011], [6.415, 10.23, 12.011], [0.149, 6.554, 12.01], [7.364, 0.771, 12.271], [8.024, 8.124, 12.269], [1.759, 4.448, 12.268], [5.161, 7.492, 12.792], [-1.102, 3.815, 12.791], [4.501, 0.137, 12.792]], "held_atoms": [0, 1, 2, 3, 4, 5, 6, 7, 8, 9, 10, 11, 12, 13, 14, 15, 16, 17, 18, 19, 20, 21, 22, 23, 24, 25, 26, 27, 28, 29, 30, 31, 32, 33, 34, 35, 36, 37, 38, 39, 40, 41, 42, 43, 44, 45, 46, 47], "kicked_atoms": [102, 123], "direction_of_the_kick": [0, 0, 1], "moves_of_over_0.2_Å_by_the_end_of_the_trial_at_22.28_eV": {"O 60": [0.0, -0.04, -0.23], "Hf 73": [0.12, -0.16, 0.14], "O 75": [0.19, -0.24, 0.25], "O 81": [-0.01, -0.16, -0.13], "O 86": [-0.15, -0.24, 0.25], "O 87": [0.22, 0.22, 0.0], "O 88": [0.23, 0.12, 0.14], "O 89": [-0.2, -0.19, 1.07], "O 90": [0.09, 0.02, 0.2], "F 94": [0.3, -0.1, 0.42], "Hf 96": [0.07, -0.11, 0.19], "F 99": [0.28, 0.14, 0.38], "F 100": [-0.25, -0.03, 0.34], "F 101": [-0.2, -0.14, -0.03], "Hf 102": [-0.29, 1.26, 6.92], "Hf 105": [-0.13, 0.04, 0.17], "Hf 106": [0.22, -0.17, 0.36], "Hf 107": [-0.01, -0.21, -0.12], "O 109": [0.57, 0.23, 5.09], "Hf 111": [0.09, 0.0, 0.29], "Hf 112": [0.13, -0.22, 0.47], "Hf 113": [0.12, 0.02, -0.21], "F 114": [1.57, 1.02, 5.72], "F 115": [-0.14, 0.03, 0.23], "F 116": [-0.22, 0.17, 0.35], "F 119": [0.18, 0.15, 0.25], "F 120": [-0.13, 0.16, -0.05], "F 121": [0.27, -0.14, 0.41], "F 122": [1.23, -1.98, -0.49], "F 123": [-3.5, 2.12, 5.43], "F 124": [-0.13, 0.13, 0.24], "F 125": [0.06, -0.07, -0.21], "F 126": [0.4, -0.19, 0.35], "F 127": [-0.21, 0.1, 0.19], "F 128": [-0.15, 0.25, 0.08], "F 129": [-0.31, -0.38, 0.54], "F 130": [0.4, -0.08, 0.26], "F 131": [-0.33, 0.56, -0.47]}}, "run_times": ["r²SCAN relaxation in VASP (132 atoms): 915 s on 32 vCPUs (AMD EPYC).", "single point in VASP (r²SCAN), 8 runs (128 to 132 atoms): 212 to 1,407 s each on 32 vCPUs (AMD EPYC, Intel Xeon).", "single points of a free atom or molecule in VASP, in several spin states (r²SCAN), 4 runs (2 to 4 atoms): 94 to 254 s each on 16 vCPUs (AMD EPYC, Intel Xeon).", "a leg of a r²SCAN trajectory in VASP, 24 runs (132 atoms): 1,945 to 6,014 s each on 32 vCPUs (AMD EPYC, Intel Xeon).", "single points in VASP (r²SCAN, r²SCAN+rVV10, PBEsol, RPBE), 2 runs (130 to 132 atoms): 947 to 1,367 s each on 32 vCPUs (AMD EPYC).", "single points of a free atom or molecule in VASP, in several spin states (r²SCAN, r²SCAN+rVV10, PBEsol, RPBE) (2 atoms): 163 s on 16 vCPUs (AMD EPYC).", "r²SCAN single point in VASP, with Bader's charges by critic2 (132 atoms): 245 s on 32 vCPUs (AMD EPYC).", "single points in VASP (r²SCAN, HSE06), 2 runs (130 to 132 atoms): 1,082 to 2,771 s each on 32 vCPUs (AMD EPYC).", "single points of a free atom or molecule in VASP, in several spin states (r²SCAN, HSE06) (2 atoms): 221 s on 16 vCPUs (AMD EPYC)."]}